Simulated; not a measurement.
{"fragment": "Al(EtCp)", "formula": "AlC7H9", "abbreviations": {"EtCp": "ethylcyclopentadienyl, C7H9"}, "face": "Ni₂Al₃(10-11)", "about": "Part of a network of reactions for the thermal atomic layer deposition of Ni2Al3 on itself. The slab was cut from the crystal at rev-vdW-DF2's lattice (a = 4.023, c = 4.895 Å), and is 8.5 Å thick, with its lowest 56% of atoms held and Al outermost. In rev-vdW-DF2 it had the lowest surface energy of 27 endings of 9 low-index faces that aren't polar, each in its smallest cell, at chemical potentials midway between those of the film's equilibria with its two neighbouring solids. In rev-vdW-DF2's tests of this slab with Cl, CO and an adatom, a finer k-mesh than the energies' moved an energy of adsorption by up to 0.01 eV (0.9%), a wider cell (where the site was the same) by 0.01 eV (0.9%), and more held layers by 0.04 eV (2.9%), where the percentages are of those energies' mean size.", "method": "Plane-wave PAW DFT. rev-vdW-DF2 made the structures and vibrations, from starts that learned potentials proposed, and r²SCAN+rVV10, optB88-vdW and RPBE are single points on those structures. optB88-vdW is close kin to rev-vdW-DF2, so their agreement shows little, and RPBE has no dispersion, so it binds large fragments too weakly. A star marks what is adsorbed. Each fragment is alone in its cell on a clean face, where a film that grows is crowded and rough. Energies are electronic, with no zero-point energy unless they say so. The slab is Al60Ni30, with its lowest 50 atoms held, in a cell of 1.21 nm² by 27.5 Å, with a dipole correction. Its k-mesh is 2×2 shifted for structures and 3×3 for energies, which are extrapolated from a Gaussian smearing of 0.2 eV. Each energy had a search for lower electronic states. rev-vdW-DF2's also tested for a magnet, and the other methods have spin only where it found one. Free molecules and solids were relaxed in rev-vdW-DF2 too, in cells and meshes of their own, and each method has one cutoff for them and the slab. Atoms count as bonded within 1.22 times the sum of their covalent radii plus 0.1 Å, and hollows of different stacking aren't told apart. Wavenumbers are with the slab held still, so by the reduced mass the stretch of a bond to one of its atoms is too low, by up to about half where that atom is much the lighter.", "search": "The learned potential PET-MAD relaxed 112 starts, which were made by docking it at random sites. It then tried 96 changes to the lowest. Another learned potential relaxed 144 more starts. DFT relaxed 5 of the proposed structures.", "known_errors": ["Against 9 binding energies of H, O and small molecules on Ru, Rh and Ir, derived from measurements, the mean absolute error was 0.33 eV (29% of the mean size) in rev-vdW-DF2, 0.49 (43%) in r²SCAN+rVV10, 0.33 (29%) in optB88-vdW and 0.29 (25%) in RPBE. In rev-vdW-DF2, all of them were too strong. RPBE's error is mostly that of NH₃ and two alkanes, which it binds too weakly or not at all. In rev-vdW-DF2, 7 differences between them of over 0.2 eV (0.61 on average) were 25% off, and 100% had the right sign. So rev-vdW-DF2 missed our pass mark (0.2 eV and 25%, with differences under 50% off and 85% right in sign). Trends between faces are barely tested. No measured case had a halogen, a precursor or a large ligand, or was on Mo or a compound.", "In all 26 whole reactions that were checked against tabulated enthalpies (of metal halides, carbonyls and RuO₄), all four methods put the way from the gaseous precursor to the film too far uphill, by a mean 1.6 to 1.9 eV a molecule (47% to 57% of the mean size). Their spread doesn't show this error, and how it's shared among the steps is unknown.", "A random 75 early fragments were searched again, about three times as hard and from another seed. In rev-vdW-DF2 that found a state over 0.1 eV lower (3% of a mean formation energy) in 6 of them, by at most 0.8 eV. The larger ones among them had had about 50 to 65 starts on PET-MAD, where later ones have 112."], "adsorption_energy_eV": {"reaction": "Al(EtCp)(g) → Al(EtCp)*", "rev-vdW-DF2": -1.88, "r²SCAN+rVV10": -2.13, "optB88-vdW": -1.9, "RPBE": -1.26, "range": "0.87 eV, 49% of their mean size (0.25 eV without RPBE)", "signs": "agree"}, "formation_energy_eV": {"reaction": "Al(solid) + 7 CH4(g) → Al(EtCp)* + 9.5 H2(g)", "rev-vdW-DF2": 5.97, "r²SCAN+rVV10": 6.92, "optB88-vdW": 5.82, "RPBE": 7.45, "range": "1.63 eV, 25% of their mean size (1.10 eV without RPBE)", "signs": "agree"}, "desorption": {"about": "Whole, by detailed balance with an ideal gas, assuming that every collision sticks with no barrier, on 15 sites a nm². It may react sooner. The adsorbate's atoms vibrate harmonically on a rigid slab, with imaginary modes and those under 50 cm⁻¹ raised to that, which understates the entropy of what is loosely bound.", "°C": [200, 300, 400], "rev-vdW-DF2_zero_point_change_on_adsorbing_eV": 0.01, "free_energy_of_adsorption_at_10_Pa_eV": {"rev-vdW-DF2": [-0.55, -0.28, -0.02], "r²SCAN+rVV10": [-0.79, -0.53, -0.26], "optB88-vdW": [-0.57, -0.3, -0.04], "RPBE": [0.08, 0.35, 0.61]}, "log10_rate_constant_per_s": {"rev-vdW-DF2": [-1.9, 1.4, 3.7], "r²SCAN+rVV10": [-4.6, -0.8, 1.8], "optB88-vdW": [-2.2, 1.2, 3.5], "RPBE": [4.7, 6.9, 8.3], "range": [9.3, 7.7, 6.5], "range_without_RPBE": [2.7, 2.2, 1.9]}}, "in_rev-vdW-DF2": {"bonded": "Al to 4 Al", "bonds_to_the_slab_Å": {"Al1–Al(s)": [2.69, 2.77, 2.78, 2.94]}, "own_bonds_Å": {"C2–C6": 1.53, "Al1–C9": 2.35, "C6–C9": 1.5, "Al1–C10": 2.38, "C9–C10": 1.42, "Al1–C12": 2.35, "C10–C12": 1.42, "Al1–C14": 2.27, "C12–C14": 1.42, "Al1–C16": 2.25, "C9–C16": 1.43, "C14–C16": 1.43}, "bader_charge_e": -0.06, "bader_charges_e": {"Al1": 0.76, "C2": 0.03, "C6": 0.06, "C9": -0.16, "C10": -0.18, "C12": -0.19, "C14": -0.23, "C16": -0.26}, "work_function_eV": {"clean": 3.87, "with_it": 3.75}, "largest_move_of_a_slab_atom_Å": 0.4, "wavenumbers_cm-1": "32 34 41 67 95 107 130 172 187 212 231 303 392 417 581 589 619 753 764 782 826 844 866 905 973 1017 1035 1047 1056 1062 1190 1222 1246 1301 1343 1353 1370 1395 1417 1435 1446 1472 2889 2909 2928 2981 3007 3123 3130 3140 3151", "poses_and_their_eV_above_it_on_the_structures_mesh": [["Al to 4 Al", 0.0], ["Al to 4 Al", 0.22], ["Al to 4 Al", 0.23]], "structure_Å": "Al1 0.00 0.00 2.14; C2 -3.56 1.15 3.60; H3 -4.37 1.87 3.45; H4 -3.85 0.49 4.44; H5 -3.50 0.51 2.70; C6 -2.23 1.85 3.87; H7 -2.32 2.47 4.78; H8 -2.03 2.57 3.04; C9 -1.06 0.93 4.01; C10 -1.07 -0.47 4.21; H11 -1.96 -1.10 4.25; C12 0.27 -0.95 4.27; H13 0.57 -1.98 4.37; C14 1.13 0.17 4.10; H15 2.22 0.14 4.07; C16 0.32 1.33 3.92; H17 0.67 2.34 3.76; Al(s) 1.05 1.72 -0.01; Al(s) -0.95 -1.60 0.19; Al(s) -1.56 1.14 0.14; Al(s) 1.75 -0.86 0.17"}, "run_times": ["a search for a fragment's poses with the learned potential PET-MAD (107 atoms): 780 s on 16 vCPUs (AMD EPYC).", "relaxations with a learned potential, and not DFT (107 atoms): 17 s on one shared H100.", "rev-vdW-DF2 relaxation of a slab, 6 runs (90 to 107 atoms): 31 to 625 s each on 16 vCPUs (AMD EPYC, Intel Xeon).", "rev-vdW-DF2 single point on a slab, with a search for lower electronic states, 3 runs (90 to 107 atoms): 22 to 587 s each on 16 vCPUs (AMD EPYC, Intel Xeon).", "r²SCAN+rVV10 single point on a slab, with a search for lower electronic states, 2 runs (90 to 107 atoms): 209 to 285 s each on 16 vCPUs (Intel Xeon).", "optB88-vdW single point on a slab, with a search for lower electronic states, 2 runs (90 to 107 atoms): 49 to 123 s each on 16 vCPUs (AMD EPYC, Intel Xeon).", "RPBE single point on a slab, with a search for lower electronic states, 2 runs (90 to 107 atoms): 35 to 205 s each on 16 vCPUs (AMD EPYC, Intel Xeon).", "rev-vdW-DF2 force constants of an adsorbate by finite differences in the DFT code, 3 runs (107 atoms): 580 to 1,032 s each on 16 vCPUs (AMD EPYC, Intel Xeon)."]}